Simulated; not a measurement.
{"property": "how strain changes a point defect's energies", "host": "fcc Al", "formula": "Al", "defect": "Zr on a site of Al", "symbol": "Zr_Al", "method": "Plane-wave PAW DFT, in a supercell of 108 sites with 8×8×8 k-points, Methfessel–Paxton smearing of 0.2 eV and the defect's own symmetry, at 0 K and without vibrations, dispersion or spin–orbit coupling. It started on that site and was rattled and relaxed, and no other site was searched. PBEsol relaxed the atoms to 0.005 eV/Å without strain, and to 0.01 at each strain of the series. r²SCAN and RPBE each moved the atoms again, without strain. Each method has its own lattice and elastic constants, and its cutoff's middle is 390 eV in PBEsol, 450 eV in r²SCAN and 390 eV in RPBE. Each relaxed cell was searched for lower electronic states of that symmetry. A strained one starts from the unstrained structure and magnetic order, so another form may come lower under strain. Dipoles come from the stress less the perfect supercell's, averaged over the defect's own symmetry.", "known_error": "On about 4×4×4 k-points the main method (PBEsol, or RPBE in Fe, Co and Ni) missed 63 measured volumes of solutes and vacancies in elemental metals by just over 25% of their mean size on average, with every clear sign right, which narrowly fails a mark that was set beforehand. It was worst in iron and for both vacancies that were checked, whose contractions came out about twice the measured ones. No compound was checked. The series' departures from straight lines depend on the k-mesh, and are unsure.", "definitions": "Strain and stress are positive in tension. The conventional cell's a lies along x and its b in the plane of x and y, and tensors are listed as xx, yy, zz, yz, xz and xy. The elastic dipole is minus the formation energy's slope in the strain, with the atoms' chemical potentials fixed. The relaxation volume is that energy's slope in the pressure, where 1 Å³ is 6.24 meV/GPa. It's the crystal's change of volume at a fixed number of sites. An atom's listed neighbours are only its nearest, and may leave out bonds that are over about a tenth longer. Under biaxial strain the crystal is a film on the named plane with a free face, and under uniaxial stress a bar along the named direction with free sides, both by linear elasticity.", "notes": [], "host_crystal": {"space_group": "Fm-3m", "a_b_c_Å": {"PBEsol": [4.015, 4.015, 4.015], "r²SCAN": [3.994, 3.994, 3.994], "RPBE": [4.065, 4.065, 4.065]}, "volume_per_atom_Å3": {"PBEsol": 16.18, "r²SCAN": 15.93, "RPBE": 16.8}, "bulk_modulus_GPa": {"PBEsol": 82, "r²SCAN": 92, "RPBE": 76}, "elastic_constants_in_PBEsol_GPa": {"C11": 118, "C12": 64, "C44": 36}}, "structure_in_PBEsol": {"point_group_within_0.04_Å": "m-3m", "in_words": "One Zr has 12 Al at 2.87 Å, and lies on a site of Al, which in the perfect crystal has 12 neighbours at a mean 2.84 Å.", "nearest_atoms_Å": ["Zr 0.00 0.00 0.00", "Al 2.03 2.03 0.00", "Al 2.03 0.00 2.03", "Al 2.03 0.00 -2.03", "Al -2.03 2.03 0.00", "Al -2.03 -2.03 0.00", "Al 0.00 -2.03 -2.03", "Al -2.03 0.00 2.03", "Al 0.00 2.03 2.03", "Al 0.00 -2.03 2.03", "Al 2.03 -2.03 0.00", "Al -2.03 0.00 -2.03", "Al 0.00 2.03 -2.03"]}, "Bader_charges_and_volumes_in_PBEsol": "Zr +0.57 e and 17.2 Å³", "elastic_dipole_eV": {"PBEsol": [3.8, 3.8, 3.8, 0.0, 0.0, 0.0], "r²SCAN": [5.3, 5.3, 5.3, 0.0, 0.0, 0.0], "RPBE": [3.9, 3.9, 3.9, 0.0, 0.0, 0.0]}, "relaxation_volume_Å3": {"PBEsol": 7.4, "r²SCAN": 9.2, "RPBE": 8.2}, "slopes_of_the_formation_energy": {"meV_per_%_of_biaxial_strain": {"(1 1 1)": {"PBEsol": -42, "r²SCAN": -63, "RPBE": -42}}, "meV_per_%_of_strain_under_uniaxial_stress": {"[1 0 0]": {"PBEsol": -11, "r²SCAN": -18, "RPBE": -11}}}, "agreement_of_the_methods": "Each of the defect's volumes and slopes has 3 methods. Of the 3 that aren't close to zero, they agree on every sign, and their range is a median 34% of the largest size.", "series_in_PBEsol": {"hydrostatic_pressure": {"volume_change_%": [-1.5, 0.0, 1.5], "pressure_GPa": [1.28, 0.0, -1.19], "defect": {"change_in_formation_energy_meV": [59, 0, -54], "mean_distance_from_Zr_to_its_12_nearest_Al_Å": [2.852, 2.867, 2.881]}}, "biaxial_strain_on_(1 1 1)": {"strain_%": [-2.0, -1.0, 0.0, 1.0, 2.0], "stress_GPa": [-3.16, -1.48, 0.0, 1.28, 2.36], "volume_change_per_unit_strain": 1.12, "defect": {"change_in_formation_energy_meV": [113, 52, 0, -27, -48], "mean_distance_from_Zr_to_its_12_nearest_Al_Å": [2.848, 2.857, 2.867, 2.876, 2.885]}}, "uniaxial_stress_along_[1 0 0]": {"strain_%": [-1.0, 0.0, 1.0], "stress_GPa": [-0.74, 0.0, 0.73], "volume_change_per_unit_strain": 0.3, "defect": {"change_in_formation_energy_meV": [9, 0, -14], "mean_distance_from_Zr_to_its_12_nearest_Al_Å": [2.865, 2.867, 2.87]}}}, "run_times": ["PBEsol relaxation, in the DFT code (108 atoms): 23 s on 16 vCPUs (Intel Xeon).", "PBEsol relaxation and search for lower states of the perfect supercell, in the DFT code (108 atoms): 41 s on 16 vCPUs (AMD EPYC).", "PBEsol relaxation and search for lower states, in the DFT code (108 atoms): 167 s on 16 vCPUs (Intel Xeon).", "PBEsol relaxations and searches for lower states under strain of the perfect supercell, in the DFT code, 3 runs (108 atoms): 75 to 304 s each on 16 vCPUs (AMD EPYC).", "PBEsol relaxations and searches for lower states under strain, in the DFT code, 3 runs (108 atoms): 700 to 839 s each on 16 vCPUs (AMD EPYC, Intel Xeon).", "r²SCAN relaxation and search for lower states of the perfect supercell, in the DFT code (108 atoms): 57 s on 16 vCPUs (AMD EPYC).", "r²SCAN relaxation and search for lower states, in the DFT code (108 atoms): 176 s on 16 vCPUs (AMD EPYC).", "RPBE relaxation and search for lower states of the perfect supercell, in the DFT code (108 atoms): 39 s on 16 vCPUs (AMD EPYC).", "RPBE relaxation and search for lower states, in the DFT code (108 atoms): 91 s on 16 vCPUs (AMD EPYC)."]}